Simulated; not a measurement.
{"formula": "Hf2PdZn16", "space_group": "R3m", "property": "electric field gradients and quadrupole couplings", "method": {"name": "r²SCAN", "program": "our DFT code", "known_error": "In our tests on 74 crystals, 83 quadrupole couplings of various elements lay typically 10% from the measured ones, and within 25% four times in five, though small ones can be far off."}, "notes": ["The gradients are for atoms at rest. Vzz is the tensor's principal value of largest size. A coupling is the size of eQVzz/h, for the isotope's tabulated quadrupole moment Q (Stone, IAEA, INDC(NDS)-0833, 2021). A site's number counts its element's sites in the structure's order.", "Spin–orbit coupling is left out, which can move the gradients at and beside Hf. In our tests it moved some heavy elements' by next to nothing, and Bi's in Bi₂Se₃ by over half.", "The gradient at Pd is what is left of large parts that cancel. In our repeats of gradients over 0.3 × 10²¹ V/m² that passed our other checks, our DFT code's and VASP's sizes differed by over a quarter at 3 of 36 sites of Pd and 12 of 55 of Pt."], "caution": "Some of these results are doubtful; see the notes after them.", "values": {"sites": {"Hf1": {"Vzz_1e21_V_per_m2": 1.27, "asymmetry": 0.0, "isotope": "177Hf", "quadrupole_coupling_size_MHz": 103, "highest_NQR_line_MHz": 22.1}, "Hf2": {"Vzz_1e21_V_per_m2": -0.58, "asymmetry": 0.0, "isotope": "177Hf", "quadrupole_coupling_size_MHz": 47.1, "highest_NQR_line_MHz": 10.1}, "Pd": {"Vzz_1e21_V_per_m2": -1.8, "asymmetry": 0.0, "isotope": "105Pd", "quadrupole_coupling_size_MHz": 28.7, "highest_NQR_line_MHz": 8.62}, "Zn1": {"Vzz_1e21_V_per_m2": -4.21, "asymmetry": 0.0, "Vzz_axis": "along c (towards a neighbouring Pd)", "isotope": "67Zn", "quadrupole_coupling_size_MHz": 12.4, "highest_NQR_line_MHz": 3.72}, "Zn2": {"Vzz_1e21_V_per_m2": 2.37, "asymmetry": 0.55, "Vzz_axis": "at 76° to its shortest bond (to Zn)", "isotope": "67Zn", "quadrupole_coupling_size_MHz": 7.0, "highest_NQR_line_MHz": 1.99}, "Zn3": {"Vzz_1e21_V_per_m2": -1.19, "asymmetry": 0.44, "Vzz_axis": "at 57° to its shortest bond (to Zn)", "isotope": "67Zn", "quadrupole_coupling_size_MHz": 3.5, "highest_NQR_line_MHz": 1.01}, "Zn4": {"Vzz_1e21_V_per_m2": -1.79, "asymmetry": 0.81, "Vzz_axis": "at right angles to c", "isotope": "67Zn", "quadrupole_coupling_size_MHz": 5.28, "highest_NQR_line_MHz": 1.44}, "Zn5": {"Vzz_1e21_V_per_m2": -2.57, "asymmetry": 0.62, "Vzz_axis": "at 42° to its shortest bond (to Zn)", "isotope": "67Zn", "quadrupole_coupling_size_MHz": 7.59, "highest_NQR_line_MHz": 2.14}}}, "structure": {"cell": {"a": 8.668, "c": 12.769}, "sites": [["Hf", "3a", 0, 0, 0], ["Hf", "3a", 0, 0, 0.3296], ["Pd", "3a", 0, 0, 0.5642], ["Zn", "3a", 0, 0, 0.7694], ["Zn", "9b", 0.1632, 0.8368, 0.1464], ["Zn", "9b", 0.1665, 0.8335, 0.4967], ["Zn", "9b", 0.1747, 0.8253, 0.8464], ["Zn", "18c", 0.0345, 0.3675, 0.3292]], "relaxed_in": "r²SCAN", "starting_structure": "a calculated one from the Alexandria database"}, "ground_state": {"method": "r²SCAN", "program": "our DFT code", "energy_above_hull_meV_per_atom": 23, "magnetic_order": "none"}, "notes_on_the_results": {"notes": ["At Hf1, Hf2 and Pd, a coarser mesh of k-points may change the gradient by up to a quarter, or by 0.04 × 10²¹ V/m² where it is small.", "Where the asymmetry is near 1, Vzz's sign and axis say little."]}, "run_times": {"this_property": ["Our DFT code, r²SCAN single point with electric field gradients, 2 runs (19 atoms): 31 s (400 k-points) and 65 s (864 k-points) on 16 vCPUs (Intel Xeon)."]}}